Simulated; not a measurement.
{"material": "amorphous Hf₈₂Si₁₃Y₅ oxide", "nominal_atomic_percent": {"Hf": 27.56, "O": 66.39, "Si": 4.37, "Y": 1.68}, "how_its_cells_were_made": "The learned potential PET-MAD-S 1.6 cooled 6 melts of about 100 atoms (starting temperature 4100 to 4500 K) at 91 to 98 K/ps, with its pressure corrected to DFT's, to 45% of their starting temperature, and then to 300 K in a few ps. VASP, in r²SCAN+rVV10 without spin, then relaxed each glass's atoms and volume at 0 K. Springs kept the hot anions from pairing. So fast a quench leaves more disorder than a real glass has, and the composition may really crystallise or unmix.", "cells": 6, "density": {"method": "The volume that VASP's r²SCAN+rVV10 gave after the learned potential's quench.", "known_error": "It was 4% from the measured density (root mean square) in 45 oxide glasses and dense films.", "g_per_cm3": 8.31}, "thermal_conductivity": {"method": "Calculated by the harmonic theory of Allen and Feldman, in r²SCAN+rVV10 without spin, by our plane-wave PAW DFT code. That relaxed each cell's atoms again at its volume, to 0.003 eV/Å, and found its force constants by perturbation theory, at 500 eV and Γ. They were interpolated to 4×4×4 wavevectors, with the long-ranged forces of the Born charges. A mode's diffusivity sums its couplings to the others by the heat flux, and we gave that sum's delta function a Gaussian's standard deviation of 1.1 to 1.2 meV, which is four spacings of the lower half of the modes. The modes have Bose–Einstein statistics, and the structure is frozen at every temperature. Anharmonicity, the long free paths of sound waves, any electrons' heat and a film's interfaces are left out.", "known_error": "It usually reads low, and it failed its check on films. For about 55 bulk oxide glasses at room temperature, it gave a median 0.8 of the measured value, and 0.65 to 1.1 for eight in ten. About a quarter of those were measured as diffusivities, which we multiplied by our own heat capacities. For 19 oxide and nitride films the median was 0.8 too, but that range was 0.5 to 1.6, and it predicted the changes between one laboratory's films no better than assuming none. In–Zn and In–Ga–Zn oxides read 0.45 to 0.75, and no oxide of Hf or Zr could be checked. Other temperatures are nearly unchecked, and the cold values can be much lower still, as Si₃N₄'s was at 100 K.", "numerical_tests": "In tests on three to fourteen oxide cells each, other k-points, a higher cutoff or HSE06 moved the value at 300 K by under 2%. Twice the atoms moved Al₂O₃'s by 2%, and SiO₂'s by −1 ± 8%. VASP's force constants, with our own sum, agreed within 3% in two cells.", "cautions": ["Some of these results are doubtful; see the notes after them."], "at_300_k_w_per_m_k": 0.771, "its_standard_error_over_the_cells": 0.02, "by_cell_at_300_k_w_per_m_k": {"1": 0.826, "2": 0.811, "3": 0.757, "4": 0.736, "5": 0.73, "6": 0.762}, "thermal_diffusivity_at_300_k_mm2_per_s": 0.315, "by_temperature_w_per_m_k": {"100 K": 0.384, "150 K": 0.527, "200 K": 0.635, "250 K": 0.713, "300 K": 0.771, "400 K": 0.843, "500 K": 0.883, "600 K": 0.908}, "notes_on_the_results": {"cautions": ["In cell 3, some interpolated modes away from Γ are imaginary, and are left out."]}}, "minimum_thermal_conductivity": {"method": "Cahill and Pohl's formula, for comparison, with the speeds of sound from Voigt's averages of VASP's r²SCAN+rVV10 elastic constants. For those a learned potential proposed how the ions follow a strain.", "known_error": "For about 75 oxides and nitrides, the value at 300 K was a median 1.0 times the measured one, and 0.7 to 1.6 for eight in ten. Such cells' Young's moduli average about a fifth under the measured ones, so the speeds are probably a tenth low.", "longitudinal_and_transverse_speeds_km_per_s": [4.71, 2.49], "at_300_k_w_per_m_k": 0.91, "at_high_temperature_w_per_m_k": 1.0}, "thermodynamics": {"method": "Our harmonic sums over the same r²SCAN+rVV10 modes of our DFT code, at constant volume.", "known_error": "They weren't checked against measurements. They leave out anharmonicity, expansion, the glass transition and the configurational entropy.", "heat_capacity_j_per_g_k": {"100 K": 0.124, "150 K": 0.183, "200 K": 0.231, "250 K": 0.267, "300 K": 0.294, "400 K": 0.33, "500 K": 0.351, "600 K": 0.364}, "vibrational_entropy_at_300_k_j_per_k_and_mole_of_atoms": 19.7, "zero_point_energy_mev_per_atom": 71.8}, "vibrations": {"method": "Our sums over the same harmonic r²SCAN+rVV10 modes and Allen–Feldman diffusivities of our DFT code, with the cells pooled. A participation ratio is 1 where all atoms share a mode's energy equally.", "known_error": "They weren't checked against measurements. In four cells of various glasses, VASP's wavenumbers agreed within about 5 cm⁻¹ (root mean square). So small a cell describes the lowest band poorly, and overstates a localised mode's participation ratio.", "columns": ["per cent of the modes", "their mean diffusivity in mm²/s", "per cent of the conductivity at 300 K", "their mean participation ratio at Γ", "per cent of the infrared intensity at Γ, by the Born charges of every cell"], "by_wavenumber_per_cm": {"0 to 100": [9.7, 0.515, 21.4, 0.23, 0.8], "100 to 200": [18.6, 0.35, 26.9, 0.29, 4.4], "200 to 300": [14.6, 0.244, 13.7, 0.34, 13.9], "300 to 400": [13.3, 0.286, 13.0, 0.34, 25.4], "400 to 500": [13.2, 0.28, 11.0, 0.32, 18.6], "500 to 600": [11.4, 0.267, 7.6, 0.29, 13.6], "600 to 700": [7.1, 0.288, 4.2, 0.25, 6.5], "700 to 800": [5.1, 0.2, 1.7, 0.16, 4.1], "800 to 900": [3.1, 0.085, 0.3, 0.07, 4.3], "900 to 1000": [2.5, 0.088, 0.2, 0.05, 4.9], "1000 to 1100": [1.0, 0.094, 0.1, 0.04, 2.8], "1100 to 1200": [0.2, 0.067, 0.0, 0.03, 0.7]}}, "dielectric_response": {"method": "Perturbation theory in r²SCAN+rVV10 by our DFT code, on a shifted 2×2×2 mesh, with the ions' part from the harmonic modes at Γ. One soft mode can dominate that part in a cell, so these are medians over every cell.", "known_error": "These weren't themselves checked against measurements. In 356 oxide cells both constants were a median 2% above those of a method in VASP, whose static constant erred by about 25% against measured oxides. That one was 1.6 to 1.8 times too high for five of nine films with much La or Zr, and only 0.4 to 0.6 of the four highest measured constants, those of Nb₂O₅, SrTa₂O₆, LaLuO₃ and a bismuth borate.", "electronic_dielectric_constant": 4.06, "static_dielectric_constant": 17.7, "mean_born_charges_e": {"Hf": 4.92, "O": -2.38, "Si": 3.54, "Y": 3.95}}, "run_times": ["r²SCAN+rVV10 relaxation, perturbation theory with a field and Allen–Feldman sums in our DFT code, 6 runs (98 to 101 atoms): 736 to 1,146 s each on 16 vCPUs (AMD EPYC)."]}